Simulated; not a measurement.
{"formula": "Eu3Sb5O12", "space_group": "I-43m", "property": "electric field gradients and quadrupole couplings", "method": {"name": "r²SCAN", "program": "dft", "known_error": "In our tests on 74 crystals, none a known magnet or with a U, 83 quadrupole couplings lay typically 10% from the measured ones, but small ones can be far off, and in four salts with nearly degenerate d orbitals Fe's Mössbauer splittings were mostly 1.6 to 3 times too large."}, "notes": ["The gradients are for atoms at rest. Vzz is the tensor's principal value of largest size. A coupling is the size of eQVzz/h, for the isotope's tabulated quadrupole moment Q (Stone, IAEA, INDC(NDS)-0833, 2021). A site's number counts its element's sites in the structure's order.", "Spin–orbit coupling is left out, which can move the gradients at and beside Eu and Sb. In our tests it moved some heavy elements' by next to nothing, and Bi's in Bi₂Se₃ by over half.", "The gradients are those of the magnetic state, whose order, uneven filling of the orbitals or slight distortion can give a site a gradient or an asymmetry that the structure's symmetry forbids. Where it makes a site's atoms differ, the largest is given. An NQR line leaves out the hyperfine field of that order, which would split it.", "The remaining notes are on the crystal's structure and ground state.", "r²SCAN puts Eu's filled 4f levels too high, which narrows the gap of a compound of divalent Eu or closes it, and its volume can be 5% too small. It also binds trivalent Eu too weakly, by about 0.6 eV for each Eu atom beyond its usual error, in our test against measurement.", "Beside the open 4f shell of trivalent Ce, Eu or Yb, the gap in r²SCAN usually opens at the 4f levels, and was 4 to 8 times too narrow in our tests on five oxides.", "r²SCAN can choose the wrong magnetic order, or give one to a crystal that really has none."], "caution": "The crystal's structure or ground state is in some doubt; see the notes after the results.", "values": {"sites": {"Eu": {"Vzz_1e21_V_per_m2": null}, "Sb1": {"Vzz_1e21_V_per_m2": -31.1, "asymmetry": 0.0, "Vzz_axis": "along ⟨111⟩", "isotope": "121Sb", "quadrupole_coupling_size_MHz": 408, "highest_NQR_line_MHz": 123}, "Sb2": {"Vzz_1e21_V_per_m2": -38.5, "asymmetry": 0.57, "Vzz_axis": "along ⟨100⟩", "isotope": "121Sb", "quadrupole_coupling_size_MHz": 505, "highest_NQR_line_MHz": 143}, "O1": {"Vzz_1e21_V_per_m2": 7.28, "asymmetry": 0.04, "isotope": "17O", "quadrupole_coupling_size_MHz": 4.51, "highest_NQR_line_MHz": 1.35}, "O2": {"Vzz_1e21_V_per_m2": 7.51, "asymmetry": 0.59, "isotope": "17O", "quadrupole_coupling_size_MHz": 4.65, "highest_NQR_line_MHz": 1.32}}}, "structure": {"cell": {"a": 10.908}, "sites": [["Eu", "12d", 0.25, 0.5, 0], ["Sb", "8c", 0.245, 0.245, 0.245], ["Sb", "12e", 0.2801, 0, 0], ["O", "24g", 0.0995, 0.0995, 0.392], ["O", "24g", 0.1381, 0.1381, 0.664]], "relaxed_in": "r²SCAN", "starting_structure": "a calculated one from the Materials Project"}, "ground_state": {"method": "r²SCAN", "program": "dft", "energy_above_hull_meV_per_atom": 14, "magnetic_order": "ferromagnetic", "kind_of_order_is_decided_in_this_method": false}, "notes_on_the_results": {"notes": ["In 10²¹ V/m², Vzz comes out as −22.4 (asymmetry 0.00) at Eu. That isn't given as a value, since the f shell isn't half full, and this calculation can't be relied on for which of its orbitals are filled.", "By Löwdin's projections, Sb1's p orbital along the axis of Vzz holds 0.86 electrons, and the two across it 0.53 each on average; Sb2's p orbital along the axis of Vzz holds 0.92 electrons, and the two across it 0.54 each on average. These counts move charge from anions to cations, so they compare only between sites with like neighbours, and to about 0.03 electron. In our tests such counts followed large changes of a gradient, but not always those of about 10%.", "The remaining notes are on the crystal's structure and ground state.", "Its Eu has a moment of about 6 μB, which marks it as trivalent, or nearly so. The real trivalent ion has no moment in its ground state, since its orbital moment, which is left out here, cancels its spin. r²SCAN also puts its one empty majority-spin 4f level at or just above the Fermi level, which closes any real gap or makes it far too narrow.", "The magnetic order is undecided, since the lowest states are too close to rank with confidence.", "The ground state's band edges weren't searched for again with spin–orbit coupling, so its gap with that may be too wide."]}, "run_times": {"this_property": ["r²SCAN single point with electric field gradients (40 atoms, 4×4×4 k-mesh, spin-polarised): 90 s on 16 vCPUs (AMD EPYC).", "r²SCAN single point (40 atoms, 4×4×4 k-mesh, spin-polarised): 2.3 min on 16 vCPUs (AMD EPYC).", "Together these used 61 vCPU-minutes."]}}